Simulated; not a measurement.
{"material": "perovskite SrTiO₃ with 5 Hf for Ti in 8 formula units, with its cations in a quasi-random order, stress-free", "wanted": "its permittivity, soft modes and gap, as a capacitor's dielectric", "series": ["perovskite SrTiO₃ with 5 M for Ti in 8 formula units, with its cations in a quasi-random order, stress-free: M changes", "perovskite SrTiO₃ with n times 1 Hf for Ti, with its cations in a quasi-random order, stress-free: the share changes", "perovskite ATiO₃ with 5 Hf for Ti in 8 formula units, with its cations in a quasi-random order, stress-free: A changes"], "method": "Plane-wave PAW DFT in VASP 6.6.1 (a patched build, r10), at 0 K and without spin, in a neutral periodic cell, Sr₈Ti₃Hf₅O₂₄. It has a cutoff of 600 eV, mostly the GW potentials, a correction for Pulay stress, and 8 k-points, moved a quarter of a step off Γ. Its cations' order is the one in that cell whose pair correlations are nearest to a random alloy's. The learned potential PET-MAD searched for distortions from 34 shaken starts, and PBEsol relaxed its lowest 3 minima and went on from the lowest. As the cell repeats, its remaining Ti atoms form endless sheets of sites under 4 Å apart. Each functional relaxed the atoms and the lattice itself, and went on downhill wherever a vibration at Γ was unstable, alone or with a strain, whose stiffness was taken from the learned potential. So only distortions with this cell's period were tried. Force constants are by central differences: along all 117 directions in PBEsol, and along the soft and polar ones (20 in r²SCAN+rVV10 and 23 in the LDA) in the others, with PBEsol's between the rest. Optical permittivities and Born charges are by perturbation theory, which VASP doesn't have for meta-GGAs. So each permittivity that is labelled r²SCAN+rVV10 has that functional's structure and forces, but PBEsol's optical part and Born charges on that structure. For fields of 1 MV/cm, the atoms are relaxed at fixed strain under the field's forces on their zero-field Born charges, with the symmetry that the field leaves. Gaps are on a finer mesh through Γ. A hybrid's is for the r²SCAN+rVV10 structure, as PBEsol's gap there plus the hybrid's change from it on a coarse mesh. The dielectric-dependent hybrid is PBE0 with its share of exact exchange set to 1 over PBEsol's mean optical permittivity there.", "definitions": "Permittivities are relative and at fixed strain, for one domain with classical ions at 0 K, and have no part from moving walls, hopping defects or carriers. a, b and c are the conventional axes of the ideal perovskite structure, as this cell deforms them. Where it shears them, values along a, b and c are along the three perpendicular directions that lie nearest to them. A mean is a third of the trace. A numerical range is for every force constant being 0.1 eV/Å² stiffer or softer, and a permittivity is given as over a value where a direction that carries a dipole is too flat to resolve. The permittivity between two fields is the change in electric displacement over the change in field, each applied to the relaxed cell. An axis's soft mode is the lowest transverse vibration that gives at least a tenth of the ions' permittivity along it, or else the one that gives most. Where several give about a tenth, a slight change in the forces can change which that is. A negative frequency is an imaginary one. A polar distortion is one that allows a polarisation which the ions on their ideal sites wouldn't, and may be only a dopant's off-centring. Shifts are from the nearest ideal sites, less the anions' mean shift. Their polarisation has no part from the electrons, and includes that of the atoms that move around a dopant or vacancy, which isn't ferroelectricity. Space groups hold within 0.012 Å, and coordinations are Hoppe's effective ones. A cell's framework is the bonds of the cations on Ti's sites, up to 1.3 times each one's mean length. The cell counts as its phase while it keeps most of the ideal framework's bonds, gains few others, and keeps roughly its shape, so it may be tilted, distorted, or rebuilt around a dopant.", "known_errors": ["Against measurements, where the first method is judged by marks that were set beforehand. In these checks alone, a cell with any polar distortion counts as having a 1/ε of 0, since none of the measured crystals is ferroelectric.", "1/ε of zirconates, hafnates, scandates and like perovskites at room temperature, in r²SCAN+rVV10, PBEsol and the LDA: 22 values are off by a mean 10%, 13% and 11%, or with signs −2.5%, −8% and −2.3% (mark 20%). That passes.", "1/ε between undoped oxides or their axes, in r²SCAN+rVV10, PBEsol and the LDA: 20 changes are off by 23%, 24% and 26% of their mean size (mark 50%); the sign is right in 20, 20 and 20 of 20 (mark 80%). That passes. Scored again afterwards, with each polar cell's own permittivity: 20 changes are off by 24%, 26% and 26% of their mean size; the sign is right in 20, 19 and 20 of 20.", "1/ε with doping or alloying, in rutile, perovskites and MgO, where Al in rutile has only a sign, in r²SCAN+rVV10, PBEsol and the LDA: 7 changes are off by 132%, 122% and 136% of their mean size (mark 50%); the sign is right in 8, 5 and 7 of 10 (mark 80%). That misses. Scored again afterwards, with each polar cell's own permittivity: 7 changes are off by 62%, 72% and 63% of their mean size; the sign is right in 8, 6 and 7 of 10.", "The permittivity in a field has no check against measurements for such oxides.", "Undoped oxides' soft modes at room temperature, in r²SCAN+rVV10, PBEsol and the LDA: 11 values are off by a mean 17%, 27% and 15%, or with signs −14%, −27% and −9% (mark 15%). That misses.", "Undoped oxides' lattice constants at room temperature, in r²SCAN+rVV10, PBEsol and the LDA: 12 values are off by a mean 0.2%, 0.3% and 1.2%, or with signs −0.2%, −0.3% and −1.2% (mark 0.5%). That passes.", "Undoped oxides' optical permittivity, which for the first method is PBEsol's on its structure, in r²SCAN+rVV10, PBEsol and the LDA: 7 values are off by a mean 15%, 16% and 15%, or with signs 15%, 16% and 15% (mark 10%). That misses.", "Undoped oxides' gaps, mostly optical ones, in HSE06, the dielectric-dependent hybrid, r²SCAN+rVV10, PBEsol and the LDA: 18 values are off by a mean 8%, 6%, 29%, 42% and 40%, or with signs −2.6%, 3.0%, −29%, −42% and −40% (mark 10%); 11 changes are off by 38%, 20%, 38%, 48% and 43% of their mean size (mark 50%); the sign is right in 10, 11, 10, 9 and 10 of 11 (mark 80%). That passes.", "Undoped SrTiO₃ is slightly ferroelectric here in r²SCAN+rVV10 and PBEsol, but not in the LDA, so a change that undoes this can raise its permittivity. The real crystal isn't polar even when cold, because of its ions' quantum motion, which is left out here.", "A ferroelectric cell's permittivity is that of one frozen domain. So a dopant or strain that makes it more polar can lower it here, and yet raise it at room temperature, by bringing the Curie point nearer. No such permittivity has a check against measurements.", "A finer k-mesh moved a soft mode's force constant by up to 0.1 eV/Å² in rutile, anatase and SrTiO₃, which is about 3% of a permittivity of 100, and 30% of one of 1,000. Equivalent axes can differ by as much. Four cases were repeated whole on finer meshes, which moved their gaps by under 1%.", "In the first 63 repeats in Quantum ESPRESSO, with other potentials, PBEsol's 1/ε differed by a median 3%. Soft crystals differed more: KTaO₃'s permittivity was about 330 here and 2,500 there, and BaO's 109 and 75.", "A doped cell is one arrangement, and not an average over them. So the arrangement, and the cell's shape, can decide the sign of a change, and of a trend with the share.", "The learned potential slightly favours polar forms. Of the first 135 cells that were searched again from another seed, two ended lower, by 1 and 4 meV per formula unit. "], "doubts": ["Some of these results are doubtful; see the notes after them."], "static_permittivity_along_a_b_c": {"r²SCAN+rVV10": [49.7, 41.2, 43.8], "PBEsol": [55.8, 43.7, 45.8], "LDA": [50.6, 43.6, 46.3]}, "mean_static_permittivity": {"r²SCAN+rVV10": 44.9, "PBEsol": 48.4, "LDA": 46.8}, "principal_static_permittivities": {"r²SCAN+rVV10": [37.8, 39.4, 57.5], "PBEsol": [39.2, 42.8, 63.3], "LDA": [39.1, 41.8, 59.6]}, "optical_permittivity_along_a_b_c": {"PBEsol on the r²SCAN+rVV10 structure": [5.0, 4.89, 4.9], "PBEsol": [4.98, 4.87, 4.88], "LDA": [5.03, 4.94, 4.95]}, "along a (the most polarisable axis in PBEsol)": {"static_permittivity's_numerical_range": {"r²SCAN+rVV10": [47.4, 56.1], "PBEsol": [53.0, 59.7], "LDA": [48.3, 53.7]}, "permittivity_between_fields_of_±1_MV_per_cm": {"r²SCAN+rVV10": 49.4, "PBEsol": 55.3, "LDA": 50.3}, "polarisation_gained_in_each_field_uC_per_cm2": {"r²SCAN+rVV10": [4.29, 4.28], "PBEsol": [4.76, 4.85], "LDA": [4.34, 4.39]}, "energy_stored_in_each_field_J_per_cm3": {"r²SCAN+rVV10": [2.14, 2.14], "PBEsol": [2.35, 2.42], "LDA": [2.15, 2.19]}}, "soft_mode_along_a_b_c_per_cm": {"r²SCAN+rVV10": [80, 161, 80], "PBEsol": [178, 151, 72], "LDA": [71, 157, 75]}, "its_share_of_the_ions'_permittivity": {"r²SCAN+rVV10": [0.17, 0.11, 0.12], "PBEsol": [0.2, 0.12, 0.13], "LDA": [0.14, 0.16, 0.08]}, "the_cell's_lowest_and_highest_optical_vibration_per_cm": {"PBEsol": [51, 829]}, "gap_eV": {"r²SCAN+rVV10": 3.08, "PBEsol": 2.75, "LDA": 2.64, "HSE06": 4.23, "dielectric-dependent hybrid": 4.55}, "dielectric-dependent_hybrid's_share_of_exact_exchange": 0.203, "space_group": {"r²SCAN+rVV10": "P1, with a polar distortion", "PBEsol": "P1, with a polar distortion", "LDA": "P1, with a polar distortion"}, "a_b_c_A": {"r²SCAN+rVV10": [4.018, 4.008, 4.015], "PBEsol": [4.009, 4.005, 4.014], "LDA": [3.977, 3.965, 3.975]}, "angles_deg": {"r²SCAN+rVV10": [90.1, 89.9, 89.9], "PBEsol": [90.1, 90.0, 90.0], "LDA": [90.1, 90.0, 89.9]}, "volume_per_formula_unit_A3": {"r²SCAN+rVV10": 64.65, "PBEsol": 64.45, "LDA": 62.68}, "mean_polar_shift_of_Ti_along_a_b_c_A": {"r²SCAN+rVV10": [-0.005, 0.077, 0.075], "PBEsol": [-0.003, 0.085, 0.08], "LDA": [-0.003, 0.071, 0.067]}, "polarisation_of_the_ions'_shifts_by_formal_charges_uC_per_cm2": {"r²SCAN+rVV10": 7.6, "PBEsol": 8.0, "LDA": 6.8}, "mean_angle_at_the_anions_that_join_octahedra_deg": {"r²SCAN+rVV10": 162.7, "PBEsol": 161.0, "LDA": 160.3}, "what_explains_them_in_r²SCAN+rVV10": {"by_element": {"Sr": {"mean_bond_A": 2.72, "shortest_bond_A": 2.482, "coordination": 9.5, "largest_shift_A": 0.16, "mean_PBEsol_born_charge_along_a_b_c_e": [2.57, 2.5, 2.53]}, "Ti": {"mean_bond_A": 1.954, "shortest_bond_A": 1.865, "coordination": 5.6, "largest_shift_A": 0.14, "mean_PBEsol_born_charge_along_a_b_c_e": [6.09, 6.08, 6.08]}, "Hf": {"mean_bond_A": 2.066, "shortest_bond_A": 2.033, "coordination": 6.0, "largest_shift_A": 0.03, "mean_PBEsol_born_charge_along_a_b_c_e": [6.16, 5.88, 5.87]}, "O": {"largest_shift_A": 0.51, "mean_PBEsol_born_charge_along_a_b_c_e": [-2.9, -2.82, -2.83]}}, "framework's_bonds": {"ideal": 48, "lost": 0, "new": 0}, "valence_edge": {"over_the_mean_potential_at_the_oxygen_cores_eV": 121.77, "elements'_shares": {"O": 0.97}}, "conduction_edge": {"over_the_mean_potential_at_the_oxygen_cores_eV": 124.85, "elements'_shares": {"Ti": 0.83, "O": 0.08, "Hf": 0.07}}}, "changes": {"from": "perovskite SrTiO₃, stress-free", "1000 over the mean static permittivity": {"r²SCAN+rVV10": 20.8, "PBEsol": 17.5, "LDA": 19.9, "methods_agree_on_the_sign": "yes"}, "the permittivity between fields of ±1 MV/cm along the most polarisable axis": {"r²SCAN+rVV10": -189.6, "PBEsol": -211.7, "LDA": -144.7, "methods_agree_on_the_sign": "yes"}, "the gap, in eV": {"r²SCAN+rVV10": 0.7, "PBEsol": 0.63, "LDA": 0.66, "HSE06": 0.74, "dielectric-dependent hybrid": 1.13, "methods_agree_on_the_sign": "yes"}}, "r²SCAN+rVV10_structure": {"cell_A": [[8.035, 0.005, 0.008], [0.005, 8.016, -0.007], [0.008, -0.007, 8.03]], "fractional_positions": {"Sr": "0.0112 0.9997 0.0152; 0.0015 0.0014 0.5052; 0.0145 0.5084 0.0015; 0.0126 0.5079 0.4966; 0.4858 0.9963 0.0070; 0.4842 0.9966 0.5033; 0.4965 0.5013 0.9990; 0.4883 0.5056 0.4899", "Ti": "0.2490 0.2618 0.2500; 0.2504 0.7604 0.2612; 0.2496 0.7515 0.7617", "Hf": "0.2500 0.2508 0.7501; 0.7498 0.2494 0.2508; 0.7502 0.2506 0.7507; 0.7493 0.7493 0.2492; 0.7500 0.7507 0.7499", "O": "0.2230 0.2399 0.0066; 0.0088 0.2290 0.2753; 0.2654 0.9926 0.2559; 0.2780 0.2565 0.4918; 0.0015 0.2847 0.7168; 0.2186 0.9924 0.7378; 0.2468 0.7575 0.9949; 0.0085 0.7603 0.2473; 0.2344 0.4947 0.2415; 0.2531 0.7400 0.4930; 0.0090 0.7159 0.7429; 0.2828 0.5071 0.7573; 0.7766 0.3033 0.0011; 0.4915 0.2634 0.2231; 0.7377 0.9985 0.1946; 0.7248 0.1956 0.4997; 0.4990 0.2139 0.7810; 0.7904 0.9996 0.7969; 0.7514 0.6958 0.9992; 0.4911 0.7302 0.2438; 0.7624 0.4993 0.3052; 0.7482 0.8026 0.4987; 0.4915 0.7845 0.7519; 0.7123 0.5007 0.7022"}}, "notes_on_the_results": {"doubts": ["In r²SCAN+rVV10, PBEsol and the LDA the cell is polar, so its permittivity may be a frozen ferroelectric's, and far from that at room temperature."]}, "run_times": ["a search with the learned potential PET-MAD, 3 runs (20 to 40 atoms): 61 to 253 s each on 16 vCPUs (AMD EPYC).", "PBEsol relaxation in VASP, 4 runs (40 atoms): 200 to 702 s each on 32 vCPUs (AMD EPYC, Intel Xeon).", "PBEsol forces on displaced atoms in VASP, 13 runs (40 atoms): 1,274 to 2,918 s each on 32 vCPUs (AMD EPYC, Intel Xeon).", "r²SCAN+rVV10 relaxation in VASP, 2 runs (40 atoms): 1,180 to 1,356 s each on 32 vCPUs (AMD EPYC).", "PBEsol permittivity and Born charges by perturbation theory in VASP, 2 runs (40 atoms): 1,182 to 1,777 s each on 32 vCPUs (AMD EPYC, Intel Xeon).", "r²SCAN+rVV10 forces on displaced atoms in VASP, 8 runs (40 atoms): 912 to 1,550 s each on 32 vCPUs (AMD EPYC, Intel Xeon).", "r²SCAN+rVV10 relaxation under constant forces in VASP, 4 runs (40 atoms): 617 to 1,576 s each on 32 vCPUs (AMD EPYC, Intel Xeon).", "r²SCAN+rVV10 levels on a fine mesh in VASP (40 atoms): 691 s on 32 vCPUs (Intel Xeon).", "PBEsol relaxation under constant forces in VASP, 2 runs (40 atoms): 284 to 416 s each on 32 vCPUs (AMD EPYC, Intel Xeon).", "PBEsol levels on a fine mesh in VASP, 2 runs (40 atoms): 748 to 931 s each on 32 vCPUs (AMD EPYC).", "LDA relaxation in VASP (40 atoms): 364 s on 32 vCPUs (AMD EPYC).", "LDA forces on displaced atoms in VASP, 6 runs (40 atoms): 333 to 1,393 s each on 32 vCPUs (AMD EPYC, Intel Xeon).", "LDA permittivity and Born charges by perturbation theory in VASP (40 atoms): 1,825 s on 32 vCPUs (Intel Xeon).", "LDA relaxation under constant forces in VASP, 2 runs (40 atoms): 206 to 431 s each on 32 vCPUs (AMD EPYC, Intel Xeon).", "LDA levels on a fine mesh in VASP (40 atoms): 669 s on 32 vCPUs (AMD EPYC).", "HSE06 single point in VASP, 3 runs (20 to 40 atoms): 371 to 1,816 s each on 32 vCPUs (AMD EPYC).", "dielectric-dependent hybrid single point in VASP (40 atoms): 1,365 s on 32 vCPUs (AMD EPYC).", "PBEsol relaxation in VASP, 4 runs (20 atoms): 121 to 316 s each on 16 vCPUs (AMD EPYC, Intel Xeon).", "PBEsol forces on displaced atoms in VASP, 4 runs (20 atoms): 451 to 1,289 s each on 16 vCPUs (AMD EPYC, Intel Xeon).", "r²SCAN+rVV10 relaxation in VASP, 3 runs (20 atoms): 293 to 1,237 s each on 16 vCPUs (AMD EPYC).", "PBEsol permittivity and Born charges by perturbation theory in VASP, 2 runs (20 atoms): 544 to 1,308 s each on 16 vCPUs (AMD EPYC).", "r²SCAN+rVV10 forces on displaced atoms in VASP, 5 runs (20 atoms): 593 to 840 s each on 16 vCPUs (AMD EPYC).", "LDA relaxation in VASP, 2 runs (20 atoms): 301 to 856 s each on 16 vCPUs (AMD EPYC).", "LDA forces on displaced atoms in VASP, 5 runs (20 atoms): 120 to 584 s each on 16 vCPUs (AMD EPYC).", "PBEsol levels on a fine mesh in VASP, 2 runs (20 atoms): 176 to 229 s each on 16 vCPUs (AMD EPYC)."]}